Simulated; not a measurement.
{"formula": "Ti3GaC", "space_group": "Pmmn", "property": "plasma frequency and Fermi velocity", "method": {"name": "r²SCAN", "program": "The DFT code and BoltzTraP2 26.3.1", "known_error": "In our tests on 28 metals, its plasma frequencies missed the measured ones by 13% in the median and were mostly too high, most of all in the magnets Fe and FeSn, at 1.7 and 2.6 times the measured."}, "notes": ["BoltzTraP2 interpolated the bands from 1496 irreducible k-points. The sums over the Fermi surface are at 300 K, without spin–orbit coupling, averaged over magnetic domains. The plasma frequency is Drude's, unscreened. All electrons are taken to have one mean free path λ, which isn't calculated. Correlations that make electrons heavier are left out.", "These are the figures of the magnetic order that is given, and can change much with that order.", "The remaining notes are on the crystal's structure and ground state.", "r²SCAN can give a metal moments that are too large, or that the real one lacks, and can choose the wrong order."], "caution": "The crystal's structure or ground state is in some doubt; see the notes after the results.", "structure": {"origin_choice": 2, "cell": {"a": 3.082, "b": 4.291, "c": 10.64}, "sites": [["Ti", "2a", 0.25, 0.25, 0.0574], ["Ti", "2a", 0.25, 0.25, 0.7824], ["Ti", "2b", 0.25, 0.75, 0.4719], ["Ga", "2a", 0.25, 0.25, 0.3137], ["C", "2b", 0.25, 0.75, 0.0779]], "relaxed_in": "r²SCAN", "starting_structure": "a calculated one from the Alexandria database"}, "values": {"plasma_frequency_eV": 2.42, "rms_fermi_velocity_1e5_m_per_s": 2.61, "resistivity_times_mean_free_path_1e-16_ohm_m2": 24.4, "lowest_plasma_frequency_eV": 1.79, "highest_plasma_frequency_eV": 3.1, "resistivity_times_mean_free_path_along_best_axis_1e-16_ohm_m2": 17.2, "resistivity_times_mean_free_path_along_worst_axis_1e-16_ohm_m2": 38.3}, "ground_state": {"method": "r²SCAN", "program": "dft", "energy_above_hull_meV_per_atom": 89, "magnetic_order": "antiferromagnetic"}, "notes_on_the_results": {"notes": ["The plasma frequency is 3.10 eV along a, 2.19 along b and 1.79 along c, with a root mean square of 2.42. On their own k-mesh, these sums have 0.47 states per eV and atom at the Fermi level.", "The resistivity times λ is 17.2 × 10⁻¹⁶ Ω m² along a, 26.1 along b and 38.3 along c, with a harmonic mean of 24.4.", "The remaining notes are on the crystal's structure and ground state.", "The crystal lies 89 meV per atom above another structure of this formula, one from OQMD in space group Cmcm.", "In its magnetic order, a distortion shifts atoms by up to 0.03 Å, which is averaged out in the structure that is given."]}, "run_times": {"this_property": ["r²SCAN single point with band energies, 9 runs (20 atoms, 324 k-points, spin-polarised): from 77 s (bands at 498 k-points) to 2.9 min (bands at 499 k-points) on 16 vCPUs, summing to 18 min.", "BoltzTraP2, band interpolation and Boltzmann transport, 4 runs (20 atoms, 22 bands): from 4 s (86 irreducible k-points) to 17 s (1,496 irreducible k-points) on 4 vCPUs (AMD EPYC), summing to 33 s.", "Together these used 4.9 vCPU-hours."]}}